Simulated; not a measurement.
{"material": "amorphous Hf₆₃Si₂₅La₁₂ oxide", "family": "amorphous high-κ oxides", "design": {"base": "Hf", "second": "Si", "second_percent": 25, "third": "La", "third_percent": 12, "fourth": null, "fourth_percent": 0, "nitrogen": 0}, "nominal_atomic_percent": {"Hf": 21.43, "La": 4.08, "O": 65.99, "Si": 8.5}, "method": "One cell of this glass, which learned potentials quenched from the melt and DFT then relaxed. One cell's values scatter about the glass's. Springs kept the hot anions from pairing. So fast a quench leaves more disorder than a real glass has, and the composition may really crystallise or unmix. VASP then calculated the cells in r²SCAN+rVV10 at one k-point, without spin. A cell counts as relaxed if no force is over 0.15 eV/Å. A learned potential proposes how the ions follow a strain or a field, and directions in which it slides are pinned. That can leave one cell's modulus a fifth too high. The moduli are Voigt's averages, an upper bound. Neighbours are counted within 1.32 times the cation's usual distance to its three nearest anions, and their means are over the cations. The mean bond length averages each kind of bond's median. The formation energy is from the elements' crystals and molecules, whose runs had their own cutoff and k-meshes, with no correction. The electrons' responses are plain r²SCAN's. The spectrum is of independent electrons on a finer mesh, with the empty bands raised by HSE06's shift. Tauc's line is fitted where α is 30,000 to 200,000 per cm, and no gap is given where it ends well below the cells' lowest transitions. The index is at 633 nm, from ε∞ in a finite field, with that spectrum's dispersion.", "check_against_measurements": {"summary": "Against measurements on dense films and bulk glasses of oxides and oxynitrides, this method's mean error, and its root-mean-square error in a change, were: density 1% low and 5% (45 cases); Young's modulus 18% low and 21% (29 cases); index 1% high and 3% (34 cases); dielectric constant κ 3% low and 37% (76 cases); Tauc gap 13% low and 23% (31 cases, and 1 with no value). Over amorphous materials of all sorts, they were 1% high and 2% for 50 bond lengths, and 1% high and 13% for 53 coordination numbers. No formation energy or thermal conductivity was compared.", "properties": {"density": {"bar": "met", "least_change_taken_as_resolved": "12%"}, "Young's modulus": {"bar": "missed, with an error in a change of 21% (23% among films), against a bar of 11% and 64% for predicting no change", "least_change_taken_as_resolved": "26%"}, "refractive index": {"bar": "missed, with an error in a change of 4.1% among films, against a bar of 3.5% and 19% for predicting no change", "least_change_taken_as_resolved": "7%"}, "dielectric constant κ": {"bar": "missed, with an error in a change of 37% (45% among films), against a bar of 15% and 90% for predicting no change", "least_change_taken_as_resolved": "57%"}, "Tauc gap": {"bar": "missed, with an error in a change of 23%, against a bar of 9% and 39% for predicting no change", "least_change_taken_as_resolved": "26%"}, "mean bond length": {"bar": "missed, with an error in a change of 2.7% among films, against a bar of 2% and 22% for predicting no change", "least_change_taken_as_resolved": "4%"}, "mean coordination number": {"bar": "missed, with an error in a change of 13% (15% among films), against a bar of 10% and 69% for predicting no change", "least_change_taken_as_resolved": "17%"}}}, "atoms_in_the_cell": {"Hf": 22, "La": 4, "O": 68, "Si": 9}, "density_g_per_cm3": 7.405, "youngs_modulus_gpa": 113.962, "mean_coordination": 6.0, "mean_bond_length_angstrom": 2.098, "formation_energy_ev_per_atom": -3.561, "static_dielectric_constant": 16.572, "refractive_index": 1.959, "tauc_gap_ev": 5.736, "bulk_modulus_gpa": 84.937, "shear_modulus_gpa": 44.643, "electronic_dielectric_constant": 3.744, "hse06_gap_between_levels_at_gamma_ev": 5.541, "failures": [], "structure_from_the_learned_potential": {"cubic_cell_side_angstrom": 11.018, "positions_angstrom": {"Hf": [[6.569, 6.295, 8.742], [4.883, 0.22, 3.277], [5.138, 3.028, 9.188], [10.174, 7.661, 10.21], [8.964, 8.438, 7.437], [3.909, 0.405, 6.492], [2.489, 2.978, 3.81], [10.977, 1.273, 2.799], [10.785, 2.561, 6.255], [8.633, 6.272, 1.787], [2.411, 8.69, 4.523], [3.567, 5.916, 3.234], [2.922, 4.044, 6.839], [9.591, 4.8, 8.946], [4.372, 6.452, 10.889], [2.71, 1.19, 0.69], [5.511, 2.943, 5.448], [8.437, 3.641, 3.427], [5.662, 3.288, 1.661], [2.442, 8.996, 1.051], [10.331, 9.199, 2.106], [3.785, 9.22, 9.05]], "La": [[0.833, 4.818, 0.892], [6.657, 9.09, 0.519], [0.681, 10.931, 8.687], [10.994, 5.837, 4.715]], "O": [[1.346, 2.506, 7.627], [9.436, 1.611, 7.522], [3.594, 10.308, 4.673], [1.342, 3.885, 5.405], [4.627, 7.383, 8.887], [7.112, 8.587, 8.066], [0.572, 4.08, 9.68], [6.443, 1.019, 1.967], [9.242, 6.963, 6.095], [2.649, 10.556, 7.756], [7.524, 4.507, 1.799], [1.405, 2.455, 1.759], [7.129, 7.864, 4.845], [1.92, 4.738, 2.926], [10.042, 9.236, 8.925], [1.446, 8.942, 2.878], [4.059, 2.128, 2.68], [3.434, 10.663, 1.877], [0.816, 9.018, 5.612], [3.091, 3.539, 8.898], [5.954, 9.548, 2.999], [6.751, 6.142, 6.713], [9.391, 9.788, 6.105], [5.489, 0.936, 5.043], [2.451, 6.026, 10.201], [3.432, 2.27, 5.653], [7.174, 2.045, 8.807], [9.979, 2.662, 4.417], [0.332, 0.473, 6.281], [2.189, 6.725, 4.571], [10.133, 4.279, 7.076], [4.797, 1.48, 7.874], [8.726, 6.855, 8.89], [7.309, 0.019, 7.337], [9.917, 7.425, 3.009], [4.922, 3.976, 7.14], [8.924, 8.175, 0.71], [9.813, 5.808, 0.115], [8.97, 1.918, 2.231], [4.613, 4.985, 1.587], [8.142, 0.894, 10.965], [8.549, 10.328, 1.944], [2.018, 8.213, 8.811], [5.732, 10.192, 9.545], [2.52, 10.395, 10.491], [8.154, 5.339, 4.497], [2.273, 5.818, 7.447], [9.992, 4.831, 2.642], [4.601, 7.564, 3.948], [4.212, 8.563, 0.068], [5.162, 4.995, 9.693], [2.999, 7.032, 1.584], [4.193, 2.304, 11.012], [7.627, 4.611, 8.822], [7.339, 2.54, 6.207], [10.446, 10.533, 3.847], [6.425, 3.198, 3.623], [0.524, 8.382, 0.509], [0.182, 6.468, 8.887], [1.5, 1.694, 10.108], [6.845, 7.254, 2.361], [4.947, 9.727, 7.194], [6.458, 6.988, 10.743], [4.055, 4.396, 4.568], [1.385, 1.395, 4.111], [0.383, 10.944, 1.409], [6.594, 2.997, 10.903], [9.312, 3.125, 10.165]], "Si": [[7.745, 6.506, 5.541], [7.936, 2.36, 10.231], [6.131, 8.041, 3.588], [7.844, 1.563, 7.376], [10.762, 10.253, 5.435], [8.015, 0.772, 1.574], [1.82, 6.597, 8.792], [6.301, 10.003, 8.037], [1.591, 2.986, 9.162]]}}, "structure_relaxed_by_dft": {"cubic_cell_side_angstrom": 10.93, "positions_angstrom": {"Hf": [[6.472, 6.24, 8.753], [4.859, 0.21, 3.221], [5.257, 3.064, 8.986], [10.134, 7.594, 10.088], [8.595, 8.378, 7.461], [3.859, 0.398, 6.411], [2.458, 2.937, 3.794], [10.79, 1.188, 2.931], [10.912, 2.343, 6.112], [8.524, 6.183, 1.722], [2.41, 8.533, 4.499], [3.527, 5.839, 3.116], [3.159, 4.415, 6.535], [9.557, 4.777, 8.623], [4.273, 6.399, 10.835], [2.823, 1.26, 0.718], [5.547, 2.813, 5.473], [8.288, 3.576, 3.557], [5.662, 3.244, 1.574], [2.381, 8.968, 1.046], [10.175, 9.085, 2.072], [3.722, 9.199, 9.008]], "La": [[0.555, 4.296, 0.773], [6.597, 9.026, 0.39], [0.605, 10.881, 8.756], [10.893, 5.827, 4.759]], "O": [[1.211, 2.061, 7.717], [9.502, 1.524, 7.457], [3.493, 10.236, 4.656], [1.438, 3.906, 5.463], [4.546, 7.335, 8.841], [7.014, 8.762, 8.679], [0.623, 4.159, 9.262], [6.36, 1.008, 1.834], [9.203, 6.908, 6.065], [2.654, 10.515, 7.764], [7.42, 4.417, 1.841], [1.395, 2.245, 1.968], [7.153, 7.867, 4.632], [1.908, 4.638, 2.778], [9.882, 9.15, 8.804], [1.428, 8.835, 2.875], [3.984, 2.087, 2.578], [3.354, 10.577, 1.919], [0.727, 8.645, 5.525], [3.135, 3.473, 8.445], [5.841, 9.45, 2.845], [6.839, 6.844, 6.835], [9.176, 9.547, 6.01], [5.475, 0.813, 4.993], [2.363, 5.934, 10.157], [3.455, 2.297, 5.622], [7.259, 2.014, 8.68], [9.807, 2.524, 4.414], [0.327, 0.175, 6.297], [2.223, 6.552, 4.565], [10.103, 4.168, 6.82], [5.034, 1.601, 7.515], [8.633, 6.761, 8.838], [7.359, 10.864, 7.341], [9.741, 7.309, 2.993], [5.138, 4.158, 6.997], [8.827, 8.079, 0.652], [9.787, 5.738, 0.114], [8.882, 1.892, 2.229], [4.569, 4.93, 1.53], [8.198, 0.9, 10.837], [8.39, 10.204, 1.937], [1.914, 8.214, 8.966], [5.45, 10.488, 9.575], [2.477, 10.459, 10.454], [7.799, 5.207, 4.681], [2.395, 6.015, 7.38], [9.802, 4.733, 2.71], [4.552, 7.486, 3.944], [4.17, 8.54, 0.06], [5.047, 4.938, 9.615], [3.028, 7.06, 1.592], [4.283, 2.353, 10.842], [7.518, 4.537, 8.552], [7.436, 2.401, 6.039], [10.361, 10.332, 3.867], [6.303, 3.036, 3.58], [0.489, 8.365, 0.501], [0.142, 6.45, 8.656], [1.564, 2.062, 10.26], [6.705, 7.127, 2.251], [4.966, 9.682, 7.225], [6.394, 6.83, 10.699], [4.046, 4.382, 4.537], [1.188, 1.538, 4.407], [0.181, 10.839, 1.425], [6.661, 3.031, 10.741], [9.357, 3.184, 10.042]], "Si": [[7.697, 6.589, 5.492], [7.994, 2.367, 10.105], [6.051, 7.964, 3.465], [7.923, 1.479, 7.263], [10.61, 9.916, 5.444], [7.953, 0.755, 1.527], [1.782, 6.587, 8.764], [6.207, 10.11, 8.186], [1.662, 2.997, 8.936]]}}, "run_times": ["melt and quench on the learned potential PET-MAD-S 1.6 (with VASP's single points, to correct its pressure), 6 runs (97 to 103 atoms): 9,818 to 14,248 s each on 4 vCPUs (AMD EPYC).", "r²SCAN+rVV10 relaxation in VASP, 6 runs (97 to 103 atoms): 316 to 1,368 s each on 16 vCPUs (AMD EPYC, Intel Xeon).", "r²SCAN response to a field in VASP, 4 runs (97 to 103 atoms): 1,852 to 3,188 s each on 16 vCPUs (AMD EPYC, Intel Xeon).", "r²SCAN+rVV10 force constants in VASP, 4 runs (97 to 103 atoms): 749 to 930 s each on 16 vCPUs (AMD EPYC, Intel Xeon).", "r²SCAN+rVV10 elastic constants in VASP, 6 runs (97 to 103 atoms): 1,078 to 3,733 s each on 16 vCPUs (AMD EPYC, Intel Xeon).", "HSE06 levels in VASP, 4 runs (97 to 103 atoms): 248 to 325 s each on 16 vCPUs (AMD EPYC, Intel Xeon).", "r²SCAN optical spectrum in VASP, 4 runs (97 to 103 atoms): 629 to 1,526 s each on 16 vCPUs (AMD EPYC, Intel Xeon)."]}